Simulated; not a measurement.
{"formula": "Ta2Ru", "space_group": "I4/mmm", "property": "surface energy and work function", "of": {"face": "(1 0 3)", "termination": "Ta2Ru, with Ta2Ru at 2.27 Å beneath it as cut"}, "method": {"name": "r²SCAN on a slab", "program": "dft", "known_error": "In our r²SCAN tests, work functions were 0.2 eV too low on average and up to 0.7 (37 faces of 16 crystals), and five elements' mean surface energies within 21% of measurement; compounds' are untested."}, "notes": ["The surface stress is rough: in our test on one face of a metal, it went from 0.8 to 1.9 N/m with the mesh and the thickness.", "The cut breaks 27.6 Ta–Ru (2.75 to 3.29 Å), 23.0 Ta–Ta (2.82 to 3.18 Å) and 4.6 Ru–Ru (3.18 Å) bonds per nm², for the two new faces together.", "The slab is bare and stoichiometric. A learned potential (PET-OMat) chose its cut and starting positions, from which r²SCAN relaxed it. A reconstruction may have been missed, and no other thickness was tried.", "The values leave out spin–orbit coupling."], "caution": "Some of these results are doubtful; see the notes after them.", "structure": {"cell": {"a": 3.184, "c": 9.752}, "sites": [["Ta", "4e", 0, 0, 0.3375], ["Ru", "2a", 0, 0, 0]], "relaxed_in": "r²SCAN", "starting_structure": "a calculated one from the Alexandria database", "slab": {"atoms": 15, "thickness_A": 11.4, "surface_cell": {"a": 3.18, "b": 7.01, "gamma": 103.1}}}, "values": {"surface_energy_J_per_m2": 2.49, "work_function_eV": 4.56, "tensile_surface_stress_averaged_over_directions_N_per_m": 4.4, "outer_atoms_move_out_from_slab_middle_A": {"Ta": 0.02, "Ru": -0.21}}, "ground_state": {"method": "r²SCAN", "program": "dft", "energy_above_hull_meV_per_atom": 15, "magnetic_order": "ferromagnetic"}, "notes_on_the_results": {"notes": ["The slab loses the crystal's weak moments, of up to 0.23 μB, so its energy is counted from the crystal without them. A run can lose moments even where they would lower its energy, so a slab with moments may be lower.", "The remaining notes are on the crystal's structure and ground state.", "DFT often gives a metal weak moments that the real one lacks, so this one's may not be real."]}, "run_times": {"this_property": ["The learned potential PET-OMat, first guess at the structure, which DFT may not use (3 atoms): 9 s on 4 vCPUs (AMD EPYC).", "The learned potential PET-OMat, screening and relaxations of candidate slabs, 3 runs (at most 96 atoms): from 18 s (1 face) to 65 s (12 faces) on 16 vCPUs, summing to 1.8 min.", "r²SCAN relaxation in a fixed cell, 4 runs (spin-polarised, cell with vacuum): from 1.7 min to 2.9 min (both of those: 15 atoms, 72 k-points, 6 steps) on 4 vCPUs, summing to 9.4 min.", "r²SCAN single point, 6 runs: from 23 s (6 atoms, 2,016 k-points) to 85 s (15 atoms, 136 k-points, cell with vacuum) on 4 vCPUs (Intel Xeon), summing to 5.7 min.", "r²SCAN relaxation in a fixed cell, 4 runs (spin-polarised, cell with vacuum): from 31 s (12 atoms, 84 k-points, 5 steps) to 3.9 min (24 atoms, 42 k-points, 6 steps) on 16 vCPUs, summing to 6.8 min.", "r²SCAN single point, 4 runs: from 16 s (6 atoms, 2,178 k-points) to 52 s (24 atoms, 99 k-points, cell with vacuum) on 16 vCPUs, summing to 2.3 min.", "r²SCAN single point, 2 runs (3 atoms, 6,358 k-points): 65 s (spin-polarised) and 77 s on 4 vCPUs (Intel Xeon).", "Together these used 4.1 vCPU-hours.", "These runs were for 4 cuts of its faces together."]}}